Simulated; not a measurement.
{"formula": "Sc2VO5", "space_group": "Pna2_1", "property": "orbital make-up of the electronic states", "method": {"name": "r²SCAN+U (U = 1 eV on V), with Löwdin's projections of the states", "program": "our DFT code", "known_error": "In our tests on eleven compounds of Cr to Ni, VASP's U, which acts on other orbitals than our DFT code's, gave the d states 1 to 9 points more of the valence edge, in one made the lowest empty state another band's, and moved the d states' centre up by up to 0.4 eV and the anion's p down by up to 0.6 in the five where those were compared, while another choice of orbitals often changes a share by 10 to 60% of itself."}, "notes": ["Our DFT code projects the states on free atoms' orbitals, made orthogonal by Löwdin's method, and our own script averages over energy, so counts and shares are approximate.", "A shell's centre is the mean energy of the middle 80% of its filled states, over all its element's atoms, and its marks are the means around their 10% and 90% points. Its count includes its share of the bonds, so a formally empty shell has one too.", "What a shell has below the lowest energy that is counted, as in the 2s bands of N, O and F, is left out, so its count can be short.", "Energies are from the valence-band top, and states are counted down to −12 eV. A shell may have gaps between its marks, so its centre is a mean and needn't be a level. Weight in a distant band can pull a mark far out, and the centre too.", "The U lowers the filled states of the shell that it acts on and raises the empty ones, so these figures depend on its size.", "The shares of the highest filled and the lowest empty state are means over any states that are degenerate with them. Those within 0.3 eV can differ, since a flatter band nearby can outweigh that state.", "The rest of the states lies in shells that aren't named, such as most elements' outer s, or in no orbital, as between the atoms. Most metals' empty p shells aren't projected on, so their neighbours' counts and shares take in part of that weight.", "The d shell of Sc is wide enough to take in part of the neighbours' states, so its weight in the filled states can be too high.", "The remaining notes are on the crystal's structure and ground state.", "r²SCAN+U can choose the wrong magnetic order, or give one to a crystal that really has none.", "A U can give moments to a compound with one d electron that really has none, as it does the metal SrVO₃, and VO₂, whose ions really pair.", "With a U, an order of the d orbitals can distort a crystal far more than it really does."], "caution": "The crystal's structure or ground state is in some doubt; see the notes after the results.", "structure": {"cell": {"a": 7.054, "b": 14.578, "c": 3.425}, "sites": [["Sc", "4a", 0.0763, 0.0923, 0], ["Sc", "4a", 0.1493, 0.7333, 0.002], ["V", "4a", 0.1242, 0.4265, 0.0249], ["O", "4a", 0.0767, 0.4545, 0.5065], ["O", "4a", 0.0828, 0.1839, 0.4992], ["O", "4a", 0.1115, 0.6523, 0.5008], ["O", "4a", 0.1462, 0.0051, 0.5019], ["O", "4a", 0.2116, 0.8309, 0.4975]], "relaxed_in": "r²SCAN+U (U = 1 eV on V)", "starting_structure": "a calculated one from the Alexandria database"}, "values": {"filled_shells": {"Sc 3d": {"electrons_per_atom": 1.1, "centre_eV": -4.04, "lower_mark_eV": -5.4, "upper_mark_eV": -2.4}, "V 3d": {"electrons_per_atom": 2.9, "centre_eV": -3.89, "lower_mark_eV": -6.4, "upper_mark_eV": -0.1}, "O 2p": {"electrons_per_atom": 4.9, "centre_eV": -3.77, "lower_mark_eV": -5.7, "upper_mark_eV": -2.2}}, "shares_within_0.3_eV_of_the_valence_band_top_percent": {"V 3d": 69, "O 2p": 26, "Sc 3d": 4, "the rest": 2}, "shares_within_0.3_eV_of_the_conduction_band_bottom_percent": {"V 3d": 80, "O 2p": 15, "Sc 3d": 3, "the rest": 2}, "shares_of_the_highest_filled_state_percent": {"V 3d": 67, "O 2p": 28, "Sc 3d": 3, "the rest": 2}, "shares_of_the_lowest_empty_state_percent": {"V 3d": 82, "O 2p": 12, "Sc 3d": 5, "the rest": 1}, "other_spins_edge_below_the_valence_band_top_eV": 1.68, "other_spins_edge_above_the_conduction_band_bottom_eV": 0.81, "top_and_bottom_have_opposite_spins": false}, "ground_state": {"method": "r²SCAN+U", "program": "our DFT code", "energy_above_hull_meV_per_atom": 32, "magnetic_order": "ferromagnetic", "kind_of_order_is_decided_in_this_method": false}, "notes_on_the_results": {"notes": ["The remaining notes are on the crystal's structure and ground state.", "The crystal's relaxation began in space group Pnma with 32 atoms in the primitive cell, and didn't keep that symmetry.", "Another structure of this formula, one from the Materials Project in space group C2, lies 29 meV per atom below the crystal.", "The magnetic order is undecided, since the lowest states are too close to rank with confidence.", "The electrons with a U may settle in several states, and this is the lowest that a search found in this cell."]}, "run_times": {"this_property": ["Our DFT code, r²SCAN+U single point with density of states (32 atoms, 108 k-points, 512-point k-mesh for the density of states, spin-polarised): 4.9 min on 16 vCPUs (AMD EPYC)."]}}